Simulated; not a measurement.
{"formula": "ScP3O9", "space_group": "Cc", "property": "second-order optical susceptibility", "method": {"name": "r²SCAN perturbation theory to third order, for the electrons at low frequency with the ions held", "program": "The DFT code, with our own scripts for the figures over directions", "known_error": "In our tests on 17 crystals with gaps over 1.5 eV in r²SCAN, a main entry was typically 15% from the one measured with infrared light and at worst 3 times it, in NaNO₂, and small entries were far rougher."}, "notes": ["The response has local fields but no excitons, and keeps r²SCAN's own gap, which is about 5.8 eV on its k-mesh, though a mesh can miss the band edges.", "d is half of χ⁽²⁾, in Voigt's notation with x along a, y along b and z normal to both. Symmetry, and Kleinman's at low frequency, gives the entries that aren't listed, and all change sign in the inverted crystal.", "A powder's d is Kurtz and Perry's root mean square over orientations, which ignores phase matching. The largest d is a size, without its sign.", "Miller's ratio is the powder's d over the cube of the mean linear susceptibility.", "The remaining notes are on the crystal's structure and ground state.", "The gap in r²SCAN is typically 20 to 30% too narrow, by our tests."], "caution": "The crystal's structure or ground state is in some doubt; see the notes after the results.", "structure": {"cell": {"a": 13.619, "b": 6.569, "c": 9.718, "beta": 127.13}, "sites": [["Sc", "4a", 0, 0.2358, 0], ["P", "4a", 0.1439, 0.1044, 0.829], ["P", "4a", 0.2417, 0.4329, 0.7285], ["P", "4a", 0.3543, 0.0851, 0.6691], ["O", "4a", 0.0397, 0.1228, 0.8393], ["O", "4a", 0.1285, 0.0444, 0.2018], ["O", "4a", 0.1536, 0.4182, 0.0952], ["O", "4a", 0.1709, 0.323, 0.7908], ["O", "4a", 0.2599, 0.2615, 0.6295], ["O", "4a", 0.2692, 0.067, 0.0145], ["O", "4a", 0.3621, 0.4905, 0.3824], ["O", "4a", 0.3974, 0.0217, 0.3318], ["O", "4a", 0.4488, 0.1678, 0.653]], "relaxed_in": "r²SCAN", "starting_structure": "a calculated one from the Materials Cloud three-dimensional crystals database, as copied in the data set Massive Atomic Diversity"}, "values": {"powder_d_pm_per_V": 0.57, "largest_d_with_pump_and_harmonic_polarised_alike_pm_per_V": 0.92, "light_polarised_for_that_d": "at θ = 57° from z and φ = 91° from x", "d_pm_per_V": {"d32": -0.83, "d11": -0.48, "d33": 0.26, "d31": 0.22, "d13": 0.16, "d12": -0.05}, "refractive_indices_for_light_polarised": {"at θ = 16° from z and φ = 0° from x": 1.61, "along b": 1.614, "at θ = 74° from z and φ = 180° from x": 1.632}, "miller_ratio_pm_per_V": 0.134}, "ground_state": {"method": "r²SCAN", "program": "dft", "energy_above_hull_meV_per_atom": 8, "magnetic_order": "none"}, "notes_on_the_results": {"notes": ["The remaining notes are on the crystal's structure and ground state.", "The crystal lies 8 meV per atom above another structure of this formula, one from the Materials Project in space group I-43d."]}, "run_times": {"this_property": ["r²SCAN DFPT Raman tensors and χ⁽²⁾ with their ground state (26 atoms, 18 k-points, further k-points of its own for the field's response): 56 s on 16 vCPUs (AMD EPYC)."]}}